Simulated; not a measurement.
{"formula": "CdS", "space_group": "P6_3mc", "property": "a dopant's or impurity's charge states, levels and formation energy", "of": {"defect": "interstitial P"}, "series": ["Guests between the atoms in CdS (P6_3mc)", "P between the atoms in different crystals"], "results": {"r²SCAN+rVV10": {"method": {"name": "r²SCAN+rVV10 supercell at one k-point, searched from several starting structures in PBEsol, corrected for its size, and set against HSE06's band edges", "program": "VASP 6.6.1 for the supercells and the alignment of the band edges, and our DFT code for the host's permittivities, gap in HSE06 and competing phases, with our own scripts for the search, the relaxations and the size correction", "known_error": "As it's run here, against 10 measured levels of interstitials (all in Si or Ge), this method was 0.08 eV off on average, or 7% of the gap (18% at worst), where guessing mid-gap is 27% off. Any that it didn't find in the gap (2) count as at its edge. That passed our mark. The tests of the method as it's run here weren't blind: the calculation, and our rules for which values count, were refined after results on those cases had been seen, though nothing was fitted to them. Formation energies were checked only for 8 interstitial 3d metals in Si, and were 0.43 eV (16%) from measured ones on average, and mostly too low.", "formation_energies": "They are VASP's, and aren't shifted to our DFT code's, since no repeat in that code gave one. Only one of the host's elements is set by our DFT code's formation energy of the host. VASP's PAW files here are lighter, and on 247 binary compounds such files' formation energies differed from our DFT code's by 2% on average, but by up to 0.6 eV an ion in oxides."}, "values": {"stable_charges": null, "transition_levels": null, "formation_energy_with_fermi_level_at_valence_band_top_eV": null, "formation_energy_with_fermi_level_in_mid_gap_eV": null}}, "HSE06": {"method": {"name": "HSE06 supercell at one k-point, with the atoms relaxed from where r²SCAN+rVV10 left them after a search in PBEsol, and corrected for its size", "program": "Our DFT code, after the semilocal runs in VASP 6.6.1, with our own scripts for the search, the relaxations and the size correction", "known_error": "As it's run here, against 9 measured levels of interstitials (all in Si or Ge), this method was 0.13 eV off on average, or 12% of the gap (28% at worst), where guessing mid-gap is 26% off. Any that it didn't find in the gap (2) count as at its edge. That missed our pass mark, since it lacked over a fifth of the levels. It gave no value for 1 more. The tests of the method as it's run here weren't blind: the calculation, and our rules for which values count, were refined after results on those cases had been seen, though nothing was fitted to them."}, "values": {"stable_charges": null, "transition_levels": null}}, "DD-RSH-CAM": {"method": {"name": "DD-RSH-CAM supercell at one k-point, with the atoms relaxed from where r²SCAN+rVV10 left them after a search in PBEsol, and corrected for its size", "program": "Our DFT code, after the semilocal runs in VASP 6.6.1, with our own scripts for the search, the relaxations and the size correction", "known_error": "As it's run here, against 9 measured levels of interstitials (all in Si or Ge), this method was 0.23 eV off on average, or 20% of the gap (54% at worst), and mostly too high, where guessing mid-gap is 26% off. Any that it didn't find in the gap (2) count as at its edge. That missed our pass mark, since it lacked over a fifth of the levels. It gave no value for 1 more. The tests of the method as it's run here weren't blind: the calculation, and our rules for which values count, were refined after results on those cases had been seen, though nothing was fitted to them."}, "values": {"stable_charges": null, "transition_levels": null}}}, "explaining_quantities": {"about": "These are for the first supercell, and the charges that came out stable, except those whose energy is only an estimate. Each functional relaxes from the last one's structure, and stops once it's predicted to gain under 8 meV more (16 in r²SCAN, after its first step), so distances may be a few hundredths of an Å off its own minimum, or still the last one's. One k-point can split bonds that should be equal, by as much as 6% for a soft centre in a narrow gap, and so a splitting of that size doesn't show a real distortion. A guest's move off its site may be false too. Orbitals are Kohn–Sham ones at the supercell's one k-point, which misses the band edges, and count from that functional's own valence-band top with no correction for the cell's charge, so they aren't transition levels. The nearest atoms needn't all be bonded.", "host_band_edges_on_r²SCAN+rVV10's_structure_with_the_mean_potentials_aligned": {"r²SCAN+rVV10": {"valence_band_top_eV": 0.0, "conduction_band_bottom_eV": 1.6}, "HSE06": {"valence_band_top_eV": -0.38, "conduction_band_bottom_eV": 1.85}}, "r²SCAN+rVV10": {"moments_and_shares": "within VASP's atomic spheres", "by_charge": {"+3": {"is_settled": false, "nearest_atoms_Å": {"S": [2.16, 2.17, 2.18], "Cd": [3.06]}, "largest_move_of_a_host_atom_Å": 0.43, "the_cell's_moment_μB": 0, "highest_filled_orbital": {"eV": -0.19, "percent_on_the_guest": 11}, "lowest_empty_orbital": {"eV": 2.25, "percent_on_the_guest": 24}}, "+1": {"is_settled": false, "nearest_atoms_Å": {"S": [2.11, 2.19], "Cd": [2.53, 2.61]}, "largest_move_of_a_host_atom_Å": 1.19, "the_cell's_moment_μB": 0, "highest_filled_orbital": {"eV": 0.72, "percent_on_the_guest": 28}, "lowest_empty_orbital": {"eV": 2.45, "percent_on_the_guest": 4}}, "0": {"is_settled": false, "nearest_atoms_Å": {"S": [2.08], "Cd": [2.48, 2.66, 2.67]}, "largest_move_of_a_host_atom_Å": 1.29, "the_cell's_moment_μB": 1, "moment_on_the_guest_μB": 0.22, "highest_filled_orbital": {"eV": 0.69, "percent_on_the_guest": 30}, "lowest_empty_orbital": {"eV": 1.62, "percent_on_the_guest": 32}}, "-1": {"is_settled": false, "nearest_atoms_Å": {"S": [2.13], "Cd": [2.47, 2.5, 2.51]}, "largest_move_of_a_host_atom_Å": 1.71, "the_cell's_moment_μB": 0, "highest_filled_orbital": {"eV": 1.08, "percent_on_the_guest": 22}, "lowest_empty_orbital": {"eV": 2.6, "percent_on_the_guest": 2}}}}, "HSE06": {"moments_and_shares": "Hirshfeld's and Voronoi's, in our DFT code", "by_charge": {"+3": {"is_settled": false, "nearest_atoms_Å": {"S": [2.15, 2.16, 2.16], "Cd": [3.04]}, "largest_move_of_a_host_atom_Å": 0.45, "the_cell's_moment_μB": 0, "highest_filled_orbital": {"eV": -0.14, "percent_on_the_guest": 20}, "lowest_empty_orbital": {"eV": 3.0, "percent_on_the_guest": 12}}, "+1": {"is_settled": false, "nearest_atoms_Å": {"S": [2.11, 2.18], "Cd": [2.53, 2.6]}, "largest_move_of_a_host_atom_Å": 1.18, "the_cell's_moment_μB": 0, "highest_filled_orbital": {"eV": 0.79, "percent_on_the_guest": 31}, "lowest_empty_orbital": {"eV": 3.11, "percent_on_the_guest": 3}}, "0": {"is_settled": false, "nearest_atoms_Å": {"S": [2.08], "Cd": [2.49, 2.67, 2.68]}, "largest_move_of_a_host_atom_Å": 1.27, "the_cell's_moment_μB": 1, "moment_on_the_guest_μB": 0.41, "highest_filled_orbital": {"eV": 0.79, "percent_on_the_guest": 37}, "lowest_empty_orbital": {"eV": 2.31, "percent_on_the_guest": 37}}, "-1": {"is_settled": false, "nearest_atoms_Å": {"S": [2.13], "Cd": [2.48, 2.5, 2.5]}, "largest_move_of_a_host_atom_Å": 1.73, "the_cell's_moment_μB": 0, "highest_filled_orbital": {"eV": 1.17, "percent_on_the_guest": 26}, "lowest_empty_orbital": {"eV": 3.23, "percent_on_the_guest": 2}}}}, "DD-RSH-CAM": {"moments_and_shares": "Hirshfeld's and Voronoi's, in our DFT code", "by_charge": {"+3": {"is_settled": false, "nearest_atoms_Å": {"S": [2.14, 2.15, 2.15], "Cd": [3.05]}, "largest_move_of_a_host_atom_Å": 0.46, "the_cell's_moment_μB": 0, "highest_filled_orbital": {"eV": -0.12, "percent_on_the_guest": 23}, "lowest_empty_orbital": {"eV": 3.63, "percent_on_the_guest": 11}}, "+1": {"is_settled": false, "nearest_atoms_Å": {"S": [2.1, 2.17], "Cd": [2.54, 2.61]}, "largest_move_of_a_host_atom_Å": 1.19, "the_cell's_moment_μB": 0, "highest_filled_orbital": {"eV": 0.9, "percent_on_the_guest": 33}, "lowest_empty_orbital": {"eV": 3.72, "percent_on_the_guest": 3}}, "0": {"is_settled": false, "nearest_atoms_Å": {"S": [2.07], "Cd": [2.5, 2.69, 2.69]}, "largest_move_of_a_host_atom_Å": 1.27, "the_cell's_moment_μB": 1, "moment_on_the_guest_μB": 0.42, "highest_filled_orbital": {"eV": 0.92}, "lowest_empty_orbital": {"eV": 2.98, "percent_on_the_guest": 38}}, "-1": {"is_settled": false, "nearest_atoms_Å": {"S": [2.12], "Cd": [2.49, 2.51, 2.51]}, "largest_move_of_a_host_atom_Å": 1.73, "the_cell's_moment_μB": 0, "highest_filled_orbital": {"eV": 1.28, "percent_on_the_guest": 28}, "lowest_empty_orbital": {"eV": 3.86, "percent_on_the_guest": 2}}}}}, "structure": {"host": {"relaxed_in": "r²SCAN+rVV10", "relaxed_by": "our DFT code", "cell": {"a": 4.144, "c": 6.736}, "sites": [["Cd", "2b", "1/3", "2/3", 0], ["S", "2b", "1/3", "2/3", 0.3768]], "starting_structure": "a measured one from the Crystallography Open Database"}, "defect_in_r²SCAN+rVV10": {"supercell_vectors_Å": [[8.287, 0.0, -6.736], [-4.144, 7.177, -6.736], [4.144, 7.177, 6.736]], "the_16_nearest_atoms_from_the_guest_by_charge_Å": {"+3, not settled": [["S", -1.72, -1.0, 0.85], ["S", 1.73, -0.99, 0.85], ["S", 0.0, 2.0, 0.85], ["Cd", -0.05, 2.44, -1.84], ["Cd", 2.12, -1.23, -1.83], ["Cd", -2.15, -1.29, -1.81], ["Cd", -2.33, 1.34, 1.94], ["Cd", 0.01, -2.7, 1.93], ["Cd", 2.34, 1.36, 1.94], ["S", 2.06, 1.21, -2.47], ["S", -2.12, 1.15, -2.47], ["S", 0.0, -2.44, -2.46], ["S", -4.24, 2.44, 0.88], ["S", 2.08, 1.19, 4.36], ["S", 4.25, 2.44, 0.88], ["S", 0.0, -4.9, 0.88]], "+1, not settled": [["S", -0.98, -1.83, 0.37], ["S", 2.11, -0.42, 0.4], ["Cd", -0.83, 1.89, 1.46], ["Cd", -0.82, -0.48, -2.43], ["Cd", 1.12, -2.5, 1.72], ["S", 1.09, 3.25, 0.47], ["Cd", 2.98, -0.64, -2.04], ["Cd", 1.02, 3.0, -2.02], ["S", -1.04, 1.97, -3.03], ["Cd", 2.99, 1.89, 1.34], ["S", 1.12, -1.95, -3.08], ["Cd", -3.22, -1.92, 1.53], ["S", -3.02, 2.85, 0.62], ["S", -0.94, 1.81, 3.95], ["S", -2.98, -1.74, -2.86], ["S", 3.07, 1.76, -2.85]], "0, not settled": [["S", -1.12, -1.75, 0.04], ["Cd", -0.9, 1.93, 1.28], ["Cd", 1.53, -1.82, 1.2], ["Cd", -0.76, -0.53, -2.51], ["S", 1.24, 3.14, 0.39], ["S", 3.53, -0.5, 0.42], ["S", -0.88, 1.93, -3.05], ["S", 1.32, -1.81, -3.11], ["Cd", 3.24, -0.53, -2.09], ["Cd", 1.2, 3.04, -2.12], ["Cd", 3.25, 1.89, 1.23], ["Cd", -3.26, -1.92, 1.35], ["S", 1.22, -1.73, 3.7], ["S", -2.93, 3.1, 0.37], ["S", -0.88, 1.89, 3.78], ["S", 1.3, -4.19, 0.37]], "-1, not settled": [["S", -1.12, -1.81, 0.09], ["Cd", -0.75, 2.04, 1.16], ["Cd", -0.54, -0.05, -2.44], ["Cd", 1.79, -1.34, 1.13], ["S", 1.31, 3.43, 0.31], ["S", 1.49, -1.41, -3.21], ["S", 3.83, -0.07, 0.31], ["Cd", -3.27, -1.69, 1.23], ["S", -0.68, 2.35, -3.22], ["Cd", 3.42, -0.17, -2.17], ["S", 1.61, -3.76, 0.28], ["S", 1.45, -1.36, 3.65], ["Cd", 3.37, 2.27, 1.17], ["Cd", 1.38, 3.4, -2.21], ["S", -2.67, -1.32, -3.13], ["S", -0.65, 2.25, 3.68]]}}}, "notes": {"on all the methods": ["Charges from +3 to −3 were calculated, in a supercell of 48 atoms whose images lie 10.7 Å apart. There, at one mean-value k-point, away from Γ, VASP relaxed 34 defect structures with PBEsol, and then, with r²SCAN+rVV10, the best at each charge that the defect held. A relaxation stops, often at its first step in the second functional, once it is predicted to gain under 4 meV more in the first or 8 meV in the second (16 after its first step), and that gain is counted. One that runs out of steps may have up to 50 meV left. The size correction (after Kumagai and Oba) uses a static permittivity of 8.5 to 9.1 by axis.", "Only its likeliest places were calculated, so a lower one may have been missed.", "A guest that takes a host atom's site, and leaves that atom between the others, can count as this defect too, but the search often misses such forms. The values aren't compared with those of the two as separate defects, which may cost less.", "Only the nearest neighbours are listed, so longer bonds may be left out.", "Every value leaves out spin–orbit coupling, which in r²SCAN+rVV10 hardly changes the host's gap.", "The host was relaxed with its symmetry kept. On a coarser k-mesh that both codes took, VASP's gap with the supercell's PAW files differs from our DFT code's in HSE06 by −0.007 eV (−0.3%), and in DD-RSH-CAM by +0.011 eV (+0.4%).", "DD-RSH-CAM's share of exact exchange comes from the electronic permittivity in r²SCAN, and wasn't made self-consistent. Fitted to the screening in the random-phase approximation on r²SCAN's bands, its inverse range is 1.25 Å⁻¹.", "The search can miss a lower structure. In the quickest 59 settled defects of a random sample, twelve further random starting structures at each charge that they held lowered the least energy at some Fermi level by over 0.1 eV in 8, in r²SCAN's first supercell, and by up to 1.3 eV (26% of that gap). This record's search had no such random structures.", "To scale any error here, 0.1 eV is 4.5% of this crystal's gap in HSE06. The tests and other runs of ours that the methods' notes cite mostly used earlier builds of the programs."], "on r²SCAN+rVV10": ["The band edges are HSE06's, by our DFT code, 2.2 eV apart, with the top placed by VASP. Aligned by the mean electrostatic potential, HSE06's valence-band top lies 0.38 eV below r²SCAN+rVV10's, and its conduction-band bottom 0.26 eV above r²SCAN+rVV10's, whose gap is 1.60 eV with the supercell's settings. Unless it is said below, a deep level stays put while those edges move, so its depth changes by that edge's shift.", "The defect's levels aren't settled, since at a charge of −3 a rearrangement reached the far half of the cell. Started from the same rearrangement, the perfect supercell gains nothing that matters in PBEsol, so the rearrangement is the defect's own, and reaches too far for this cell.", "The study goes on without counting those runs of the defect, so none of the numbers below is settled. That leaves no calculated state at a charge of −3, though one there may be stable. It may lie far lower, so any formation energy below may be far too high, and any charge beyond those that were calculated is a guess. As the Fermi level rises through the gap, the defect's charge goes from +3 to +1, then 0, then −1. (+3/+1) lies 0.83 eV above the valence-band top and 1.39 eV below the conduction-band bottom. It takes more than one electron at once, but there the charge +2 lies 0.06 eV higher, so near that a negative U isn't shown. (+1/0) lies 1.21 eV above the valence-band top and 1.02 eV below the conduction-band bottom. (0/−1) lies 1.84 eV above the valence-band top and 0.39 eV below the conduction-band bottom.", "At a charge of −1, it has 1 S at 2.13 Å and 3 Cd at 2.47 to 2.51 Å, and one S atom has moved 1.7 Å away from it. At a charge of 0, with one unpaired electron and 76% of the atoms' spin on one P and one S, it has 1 S at 2.08 Å and 1 Cd at 2.48 Å, and one S atom has moved 1.3 Å away from it. At a charge of +1, it has 2 S at 2.11 to 2.19 Å and 1 Cd at 2.53 Å, and 2 S atoms have moved 1.1 to 1.2 Å off their sites. At a charge of +3, it has 3 S at 2.17 Å.", "Formation energy, not settled: 2.71 eV with the Fermi level in mid-gap (−0.07 eV at the valence-band top and 2.41 eV at the conduction-band bottom), under the conditions of growth that favour the defect most, with a chemical potential, counted from the element at 0 K, of 0.00 eV for P, in equilibrium with elemental P. Where the energy is below zero, the defect would form until it had moved the Fermi level.", "At a charge of 0 the defect can capture a hole from the valence-band top, which frees 1.21 eV. Its luminescence isn't settled, since its levels aren't, so these numbers are only for information. The atoms then move, by 14.0 amu^½ Å in mass-weighted distance, and give 0.75 eV to phonons, so the emission peaks at 0.46 eV. Of that relaxation, 0.18 eV is the correction for the cell's size, mostly for the ions' polarisation beyond it. The motion and its forces are only those within the cell. By the forces that set off that motion, the phonons' mean energy is 19 meV, and so the Huang–Rhys factor is 39. That makes the band 0.28 eV wide at half its height in the cold, and 0.47 eV at 300 K. The two states' parabolas cross 0.07 eV up, which is the classical barrier to capture without light. Any error in HSE06's gap passes into these energies.", "At a charge of −3 at least one starting structure didn't settle, or moved atoms too far out for this cell, and is left out. The spin isn't settled, since with two unpaired electrons the charge of +1 lies only about 0.13 eV higher than with none. The search stops at a charge of +3, though the defect may have more electrons to lose. So a level may be missing, and the formation energy too high where the Fermi level is low.", "These further numbers aren't settled. A state at a charge of −3 isn't counted, since a rearrangement reached the far half of the cell. If it is counted, then by r²SCAN+rVV10's own states, at +3, +2, +1, 0, −1 and −3, the uncounted state at a charge of −3 misses being stable by 2.14 eV.", "The chemical potentials rest on energies at 0 K in r²SCAN+rVV10, by our DFT code, of the elements, the host and any competing phases, each relaxed within its symmetry and searched for lower magnetic states in small cells. Those phases were picked from lists of known and predicted crystals by earlier calculations and learned potentials' estimates, so one may have been missed. Unmeasured cells that seem to be only the host with a little of the guest weren't counted."], "on HSE06": ["The defect's levels aren't settled, since at a charge of −3 a rearrangement reached the far half of the cell. Started from the same rearrangement, the perfect supercell gains nothing that matters in PBEsol, so the rearrangement is the defect's own, and reaches too far for this cell. The study goes on without counting those runs of the defect, so none of the numbers below is settled. That leaves no calculated state at a charge of −3, though one there may be stable. It may lie far lower, so any formation energy below may be far too high, and any charge beyond those that were calculated is a guess.", "Our DFT code then relaxed the perfect cell and seven of the defect's structures in HSE06, on the same lattice but without dispersion forces. The perfect cell's atoms hardly moved. The valence-band top and the gap of 2.23 eV are HSE06's by our DFT code for the crystal's own cell, whose atoms were relaxed likewise, but on a k-mesh and with its symmetry kept. That hardly changed the gap.", "At each structure's end our DFT code searched for a lower electronic state, with the net spin free. The atoms were held in that search, so it can miss a state that is lower only once they have moved. For the states that count it found none more than 0.03 eV lower.", "As the Fermi level rises through the gap, the defect's charge goes from +3 to +1, then 0, then −1. (+3/+1) lies 0.93 eV above the valence-band top and 1.29 eV below the conduction-band bottom. It takes more than one electron at once (negative U), and there the charge +2 lies 0.17 eV higher. (+1/0) lies 1.42 eV above the valence-band top and 0.81 eV below the conduction-band bottom. (0/−1) lies 1.91 eV above the valence-band top and 0.32 eV below the conduction-band bottom.", "Counting from the valence-band top, the study from r²SCAN+rVV10's energies, in the same gap, has (+3/+1) at 0.83 eV; (+1/0) at 1.21 eV; (0/−1) at 1.84 eV.", "At a charge of −1, it has 1 S at 2.13 Å and 3 Cd at 2.49 Å, and one S atom has moved 1.7 Å away from it. At a charge of 0, with one unpaired electron and 72% of the atoms' spin on one P and one S, it has 1 S at 2.08 Å and 1 Cd at 2.49 Å, and one S atom has moved 1.3 Å away from it. At a charge of +1, it has 2 S at 2.11 to 2.18 Å and 1 Cd at 2.53 Å, and 2 S atoms have moved 1.1 to 1.2 Å off their sites. At a charge of +3, it has 3 S at 2.16 Å.", "The defect's own relaxation in HSE06 gained 0.02 eV at +3, 0.03 eV at +2, 0.01 eV at +1, 0.01 eV at 0 and 0.02 eV at −1.", "At a charge of +3 the defect can capture an electron from the conduction-band bottom, which frees 1.13 eV. Its luminescence isn't settled, since in one parabola the forces would account for under half of the relaxation within the cell (as where a bond forms or breaks, or more rarely where one k-point sets the two states' unlike orientations apart in energy). The atoms then move, by 15.1 amu^½ Å in mass-weighted distance. Any error in HSE06's gap passes into these energies. This capture is at the level (+3/+2), 1.10 eV above the valence-band top and 1.13 eV below the conduction-band bottom. That isn't among the levels above, since the state at a charge of +2 misses being stable by 0.17 eV where it comes nearest. In that state, with one unpaired electron and 47% of the atoms' spin on one P, it has 2 S at 2.05 to 2.12 Å, and 2 S atoms have moved 0.9 to 1.0 Å off their sites.", "At a charge of −3 at least one starting structure didn't settle, or moved atoms too far out for this cell, and is left out. The search stops at a charge of +3, though the defect may have more electrons to lose. So a level may be missing where the Fermi level is low.", "These further numbers aren't settled. A state at a charge of −3 isn't counted, since a rearrangement reached the far half of the cell before the hybrid's own relaxation. If it is counted, then by HSE06's own states, at +3, +2, +1, 0, −1 and −3, the uncounted state at a charge of −3 misses being stable by 2.47 eV."], "on DD-RSH-CAM": ["The defect's levels aren't settled, since at a charge of −3 a rearrangement reached the far half of the cell. Started from the same rearrangement, the perfect supercell gains nothing that matters in PBEsol, so the rearrangement is the defect's own, and reaches too far for this cell. The study goes on without counting those runs of the defect, so none of the numbers below is settled. That leaves no calculated state at a charge of −3, though one there may be stable. It may lie far lower, so any formation energy below may be far too high, and any charge beyond those that were calculated is a guess.", "Our DFT code then relaxed the perfect cell and seven of the defect's structures in DD-RSH-CAM, on the same lattice but without dispersion forces. The perfect cell's atoms hardly moved. The valence-band top and the gap of 2.81 eV are DD-RSH-CAM's by our DFT code for the crystal's own cell, whose atoms were relaxed likewise, but on a k-mesh and with its symmetry kept. That hardly changed the gap. DD-RSH-CAM's share of exact exchange falls from 100% at short range to 18% at long range, which is the inverse of the crystal's electronic permittivity, and is half way between at 0.4 Å.", "At each structure's end our DFT code searched for a lower electronic state, with the net spin free. The atoms were held in that search, so it can miss a state that is lower only once they have moved. For the states that count it found none more than 0.03 eV lower.", "As the Fermi level rises through the gap, the defect's charge goes from +3 to +1, then 0, then −1. (+3/+1) lies 1.33 eV above the valence-band top and 1.48 eV below the conduction-band bottom. It takes more than one electron at once (negative U), and there the charge +2 lies 0.17 eV higher. (+1/0) lies 1.79 eV above the valence-band top and 1.02 eV below the conduction-band bottom. (0/−1) lies 2.32 eV above the valence-band top and 0.49 eV below the conduction-band bottom.", "Counting from the valence-band top, the study from r²SCAN+rVV10's energies, in HSE06's gap of 2.2 eV, has (+3/+1) at 0.83 eV; (+1/0) at 1.21 eV; (0/−1) at 1.84 eV. That puts (+3/+1) 1.39 eV, (+1/0) 1.02 eV and (0/−1) 0.39 eV below HSE06's conduction-band bottom.", "At a charge of −1, it has 1 S at 2.12 Å and 3 Cd at 2.50 Å, and one S atom has moved 1.7 Å away from it. At a charge of 0, with one unpaired electron and 73% of the atoms' spin on one P and one S, it has 1 S at 2.07 Å and 1 Cd at 2.50 Å, and one S atom has moved 1.3 Å away from it. At a charge of +1, it has 2 S at 2.10 to 2.17 Å and 1 Cd at 2.54 Å, and 2 S atoms have moved 1.1 to 1.2 Å off their sites. At a charge of +3, it has 3 S at 2.15 Å.", "The defect's own relaxation in DD-RSH-CAM gained 0.02 eV at +3, 0.02 eV at +2, 0.01 eV at +1, 0.01 eV at 0 and 0.01 eV at −1.", "At a charge of +2 the defect can capture a hole from the valence-band top, which frees 1.50 eV. Its luminescence isn't settled, since its levels aren't, so these numbers are only for information. The atoms then move, by 15.1 amu^½ Å in mass-weighted distance, and give 1.86 eV to phonons, which is more than that, so it gives off no light. Of that relaxation, 0.40 eV is the correction for the cell's size, mostly for the ions' polarisation beyond it. The motion and its forces are only those within the cell. The two states' parabolas cross 0.02 eV up, which is the classical barrier to capture without light. Any error in DD-RSH-CAM's gap passes into these energies. This capture is at the level (+3/+2), 1.50 eV above the valence-band top and 1.31 eV below the conduction-band bottom. That isn't among the levels above, since the state at a charge of +2 misses being stable by 0.17 eV where it comes nearest. In that state, with one unpaired electron and 49% of the atoms' spin on one P, it has 2 S at 2.04 to 2.11 Å, and 2 S atoms have moved 0.9 to 1.0 Å off their sites.", "At a charge of −3 at least one starting structure didn't settle, or moved atoms too far out for this cell, and is left out. The search stops at a charge of +3, though the defect may have more electrons to lose. So a level may be missing where the Fermi level is low.", "These further numbers aren't settled. A state at a charge of −3 isn't counted, since a rearrangement reached the far half of the cell before the hybrid's own relaxation. If it is counted, then by DD-RSH-CAM's own states, at +3, +2, +1, 0, −1 and −3, the uncounted state at a charge of −3 misses being stable by 2.07 eV."]}, "run_times": ["HSE06 single point, with a search for lower states, in our DFT code, 2 runs (48 to 49 atoms): 164 to 463 s each on 8 vCPUs (AMD EPYC, Intel Xeon).", "HSE06 relaxation, with a search for lower states, in our DFT code, 9 runs (48 to 49 atoms): 53 to 302 s each on 8 vCPUs (AMD EPYC, Intel Xeon).", "HSE06 band edges of the host in our DFT code (4 atoms): 5 s on 16 vCPUs (AMD EPYC).", "HSE06 relaxation of the host's own cell in our DFT code (4 atoms): 7 s on 8 vCPUs (AMD EPYC).", "DD-RSH-CAM single point, with a search for lower states, in our DFT code, 2 runs (48 to 49 atoms): 169 to 300 s each on 8 vCPUs (AMD EPYC, Intel Xeon).", "DD-RSH-CAM relaxation, with a search for lower states, in our DFT code, 8 runs (48 to 49 atoms): 79 to 607 s each on 8 vCPUs (AMD EPYC, Intel Xeon).", "DD-RSH-CAM band edges of the host in our DFT code (4 atoms): 6 s on 16 vCPUs (AMD EPYC).", "DD-RSH-CAM relaxation of the host's own cell in our DFT code (4 atoms): 24 s on 8 vCPUs (Intel Xeon)."]}